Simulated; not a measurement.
{"formula": "AuZr2S4", "space_group": "Fd-3m", "property": "relaxed structure and formation energy", "method": {"name": "r²SCAN", "program": "dft", "known_error": "On compounds other than oxides and halides in our tests, it missed measured formation enthalpies by 0.06 eV per atom and volumes by 1.6% on average. Its competing phases and elements may have used any of our builds. Put on one zero, their energies agreed within 0.13 meV per atom in nine of ten, but about one magnetic run in fifty ended in another state."}, "notes": ["A learned potential took the relaxation's first steps, and DFT finished it. No distortion of lower symmetry was looked for, except any that an order of spins or orbitals brings, so the crystal may be unstable against one.", "The values with spin–orbit coupling rest on a further run, with no atom moved. All the others leave it out.", "The hull is built from a list of measured and predicted phases of these elements, in the same method. Most of those were relaxed by a learned potential and then loosely by DFT, which in a few left the potential's cell as it was.", "In our tests the cohesive energies of 22 transition metals missed by 0.4 eV per atom on average, and a compound carries its elements' errors in proportion.", "The states at the Fermi level are averaged over about 0.1 eV.", "The formation energy is relative to fcc Au, ω-Zr (lower in r²SCAN than its usual form) and orthorhombic S₈.", "Our list of phases has no other structure of this formula, so none was compared."], "structure": {"origin_choice": 2, "cell": {"a": 10.67}, "sites": [["Au", "8a", 0.125, 0.125, 0.125], ["Zr", "16d", 0.5, 0.5, 0.5], ["S", "32e", 0.2576, 0.2576, 0.2576]], "relaxed_in": "r²SCAN", "before_relaxation": {"source": "a guess, made by putting other elements into another crystal's structure, and relaxing or resizing it with learned potentials", "space_group": "Fd-3m", "origin_choice": 2, "cell": {"a": 10.648}, "sites": [["Au", "8a", 0.125, 0.125, 0.125], ["Zr", "16d", 0.5, 0.5, 0.5], ["S", "32e", 0.257, 0.257, 0.257]]}}, "values": {"formation_energy_eV_per_atom": -1.401, "energy_above_hull_meV_per_atom": 136, "cohesive_energy_eV_per_atom": 5.2, "band_gap_eV": 0.0, "states_at_fermi_level_per_eV_per_atom": 0.47, "unenhanced_sommerfeld_coefficient_mJ_per_K2_per_mol_of_atoms": 1.12, "density_g_per_cm3": 5.55, "volume_Å3_per_atom": 21.69, "magnetic_order": "none", "formation_energy_with_spin_orbit_eV_per_atom": -1.397, "band_gap_with_spin_orbit_eV": 0.0, "states_at_fermi_level_with_spin_orbit_per_eV_per_atom": 0.48, "dimensions_of_bonding": 3, "is_polar": false, "nearest_neighbours_Å": {"Au–S": 2.45, "Zr–S": 2.59}, "neighbours": {"Au": "4 S at 2.45 Å [AuS₄ tetrahedron]", "Zr": "6 S at 2.59 Å [ZrS₆ octahedron, angles 86 to 94°]", "S": "1 Au at 2.45 Å and 3 Zr at 2.59 Å"}, "shortest_distances_of_other_pairs_Å": {"Zr–Zr": 3.77}, "lowest_mixture_of_other_formulas": [{"formula": "ZrS2", "space_group": "P-3m1", "share_of_atoms": 0.857, "formation_energy_eV_per_atom": -1.793, "structure_is_from": "the Materials Project"}, {"formula": "Au", "share_of_atoms": 0.143}], "energy_above_that_mixture_meV_per_atom": 136}, "notes_on_the_results": {"notes": ["Through its 4 S, Au shares corners with 12 Zr. Through its 6 S, Zr shares edges with 6 Zr, and corners with 6 Au.", "The relaxed crystal is itself among the listed phases, one built by analogy with a form of CuZr₂S₄.", "No lower state came from starting with parallel or opposed spins. The first, coarse run had moments, which died in the relaxation."]}, "run_times": {"relaxation_and_ground_state": ["The learned potential PET-MAD, first guess at the structure, which DFT may not use (14 atoms): 9 s on 4 vCPUs (AMD EPYC).", "r²SCAN single point, 7 runs (14 atoms): from 11 s to 24 s (both of those: 5×5×5 k-mesh, spin-polarised, light settings) on 4 vCPUs (Intel Xeon), summing to 1.8 min.", "r²SCAN single point, 3 runs (spin-polarised, light settings): from 12 s (14 atoms, 5×5×5 k-mesh) to 40 s (28 atoms, 64 k-points) on 16 vCPUs (Intel Xeon), summing to 77 s.", "r²SCAN relaxation, 2 runs (14 atoms, 5×5×5 k-mesh, spin-polarised, 5 steps): 13 to 19 s each on 16 vCPUs (Intel Xeon).", "r²SCAN single point with band energies (14 atoms, 6×6×6 k-mesh, bands at 47 k-points): 17 s on 16 vCPUs (Intel Xeon).", "r²SCAN single point with density of states (14 atoms, 4×4×4 k-mesh, 8×8×8 k-mesh for the density of states): 27 s on 4 vCPUs (Intel Xeon).", "r²SCAN+SOC single point with density of states (14 atoms, 4×4×4 k-mesh, 8×8×8 k-mesh for the density of states): 31 s on 16 vCPUs (Intel Xeon).", "Together these used 52 vCPU-minutes."]}}